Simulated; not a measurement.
{"formula": "KAgHfF6", "space_group": "P312", "property": "orbital make-up of the electronic states", "method": {"name": "r²SCAN, with Löwdin's projections of the states", "program": "our DFT code", "known_error": "In our tests on 61 crystals, our DFT code and VASP agreed within 0.05 eV on a centre and 1 point on a share nine times in ten, but another choice of orbitals often changes a share by 10 to 60% of itself, and typically moves a centre by 0.1 eV, or by 0.3 for an early metal's d and 0.7 for a metal's p."}, "notes": ["Our DFT code projects the states on free atoms' orbitals, made orthogonal by Löwdin's method, and our own script averages over energy, so counts and shares are approximate.", "A shell's centre is the mean energy of the middle 80% of its filled states, over all its element's atoms, and its marks are the means around their 10% and 90% points. Its count includes its share of the bonds, so a formally empty shell has one too.", "What a shell has below the lowest energy that is counted, as in the 2s bands of N, O and F, is left out, so its count can be short.", "Energies are from the valence-band top, and states are counted down to −12 eV, or −17 for K 3p. A shell may have gaps between its marks, so its centre is a mean and needn't be a level. Weight in a distant band can pull a mark far out, and the centre too.", "The shares of the highest filled and the lowest empty state are means over any states that are degenerate with them. Those within 0.3 eV can differ, since a flatter band nearby can outweigh that state.", "These states are calculated without spin–orbit coupling, which would split Hf 5d.", "The remaining notes are on the crystal's structure and ground state.", "r²SCAN puts Cu's and Ag's filled d levels too high, so such a compound's gap is typically 1 to 2 eV too narrow, and can close.", "With spin–orbit coupling a gap in r²SCAN is usually too narrow, so it needn't be nearer the real one than the gap without."], "caution": "Some of these results are doubtful; see the notes after them.", "values": {"filled_shells": {"K 3p": {"electrons_per_atom": 6.0, "centre_eV": -11.19, "lower_mark_eV": -11.2, "upper_mark_eV": -11.2}, "Ag 4d": {"electrons_per_atom": 10.0, "centre_eV": -0.5, "lower_mark_eV": -2.1, "upper_mark_eV": 0.0}, "Hf 5d": {"electrons_per_atom": 1.4, "centre_eV": -4.65, "lower_mark_eV": -4.9, "upper_mark_eV": -4.1}, "F 2p": {"electrons_per_atom": 5.6, "centre_eV": -3.65, "lower_mark_eV": -4.8, "upper_mark_eV": -2.8}}, "shares_within_0.3_eV_of_the_valence_band_top_percent": {"Ag 4d": 83, "F 2p": 16, "the rest": 1}, "shares_within_0.3_eV_of_the_conduction_band_bottom_percent": {"F 2p": 4, "Hf 5d": 1, "the rest": 96}, "shares_of_the_highest_filled_state_percent": {"Ag 4d": 82, "F 2p": 17, "the rest": 1}, "shares_of_the_lowest_empty_state_percent": {"F 2p": 2, "Hf 5d": 1, "the rest": 97}}, "structure": {"cell": {"a": 6.039, "c": 5.23}, "sites": [["K", "1a", 0, 0, 0], ["Ag", "1d", "1/3", "2/3", 0.5], ["Hf", "1f", "2/3", "1/3", 0.5], ["F", "6l", 0.3932, 0.0561, 0.715]], "relaxed_in": "r²SCAN", "starting_structure": "a calculated one from the Alexandria database"}, "ground_state": {"method": "r²SCAN", "program": "our DFT code", "energy_above_hull_meV_per_atom": 50, "magnetic_order": "none"}, "notes_on_the_results": {"notes": ["The highest energy at which K 3p holds most of the states is −11.17 eV, and the next band begins 0.25 eV above that.", "The rest of the states lies in shells that aren't named, such as most elements' outer s, or in no orbital, as between the atoms. At the conduction-band bottom it is so large that the named shells are a poor description. Most metals' empty p shells aren't projected on, so their neighbours' counts and shares take in part of that weight."]}, "run_times": {"this_property": ["Our DFT code, r²SCAN single point with density of states (9 atoms, 5×5×5 k-mesh, 11×11×11 k-mesh for the density of states): 20 s on 16 vCPUs (Intel Xeon)."]}}